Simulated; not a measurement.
{"formula": "PdAg2Au", "space_group": "I4/mmm", "property": "Bader charges", "method": {"name": "r²SCAN, with Bader's analysis of the density", "program": "our DFT code", "known_error": "In our tests on over 100 crystals, our DFT code's and VASP's mean charges of an element differed by 0.01 e in the median, and by about 0.3 e at most, in perchlorates, where our DFT code's match a calculation with all the electrons."}, "notes": ["A Bader charge is not an oxidation state: in a salt it's usually smaller, and in an alloy it also counts how the atoms share the space.", "Our own script averages the atoms' charges, and gives any maximum of the density on a bond between two like atoms of a non-metal or metalloid to those atoms.", "Electrons between the atoms, as in an electride, count as an atom's unless the density has a maximum there.", "The values leave out spin–orbit coupling."], "structure": {"cell": {"a": 4.059, "c": 8.087}, "sites": [["Pd", "2a", 0, 0, 0], ["Ag", "4d", 0, 0.5, 0.25], ["Au", "2b", 0, 0, 0.5]], "relaxed_in": "r²SCAN", "starting_structure": "a calculated one from the Alexandria database"}, "values": {"mean_charges_e": {"Pd": -0.1, "Ag": 0.18, "Au": -0.27}, "mean_basin_volumes_Å3": {"Pd": 16.5, "Ag": 15.6, "Au": 18.9}}, "ground_state": {"method": "r²SCAN", "program": "our DFT code", "energy_above_hull_meV_per_atom": 0, "magnetic_order": "none"}, "run_times": {"this_property": ["Our DFT code, r²SCAN single point with Bader charges (4 atoms, 3,200 k-points): 48 s on 4 vCPUs (Intel Xeon)."]}}